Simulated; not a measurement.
{"formula": "ZrCuAl2", "space_group": "P4/mmm", "property": "relaxed structure and formation energy", "method": {"name": "r²SCAN", "program": "dft", "known_error": "On alloys and other crystals with few anions or none in our tests, it missed measured formation enthalpies by 0.05 eV per atom and volumes by 1.5% on average. Its competing phases and elements may have used any of our builds. Put on one zero, their energies agreed within 0.13 meV per atom in nine of ten, but about one magnetic run in fifty ended in another state."}, "notes": ["A learned potential took the relaxation's first steps, and DFT finished it. No distortion of lower symmetry was looked for, except any that an order of spins or orbitals brings, so the crystal may be unstable against one.", "The hull is built from a list of measured and predicted phases of these elements, in the same method. Most of those were relaxed by a learned potential and then loosely by DFT, which in a few left the potential's cell as it was.", "In our tests the cohesive energies of 22 transition metals missed by 0.4 eV per atom on average, and a compound carries its elements' errors in proportion.", "The states at the Fermi level are averaged over about 0.1 eV.", "The formation energy is relative to ω-Zr (lower in r²SCAN than its usual form), fcc Cu and fcc Al."], "values": {"formation_energy_eV_per_atom": -0.444, "energy_above_hull_meV_per_atom": 77, "cohesive_energy_eV_per_atom": 4.64, "band_gap_eV": 0.0, "states_at_fermi_level_per_eV_per_atom": 0.36, "unenhanced_sommerfeld_coefficient_mJ_per_K2_per_mol_of_atoms": 0.84, "density_g_per_cm3": 5.34, "volume_Å3_per_atom": 16.22, "magnetic_order": "none", "dimensions_of_bonding": 3, "is_polar": false, "nearest_neighbours_Å": {"Cu–Al": 2.83, "Zr–Al": 2.83}, "neighbours": {"Zr": "8 Al at 2.83 Å and 4 Cu at 2.86 Å [cuboctahedron]", "Cu": "8 Al at 2.83 Å and 4 Zr at 2.86 Å [cuboctahedron]", "Al": "4 Zr at 2.83 Å, 4 Cu at 2.83 Å and 4 Al at 2.86 Å [cuboctahedron]"}, "shortest_distances_of_other_pairs_Å": {"Zr–Zr": 3.97, "Cu–Cu": 3.97}, "lowest_mixture_of_other_formulas": [{"formula": "Zr2CuAl3", "space_group": "R-3m", "share_of_atoms": 0.6, "formation_energy_eV_per_atom": -0.569, "structure_is_by_analogy": true}, {"formula": "ZrCu6Al6", "space_group": "Immm", "share_of_atoms": 0.325, "formation_energy_eV_per_atom": -0.373, "structure_is_from": "Alexandria"}, {"formula": "ZrAl2", "space_group": "P6_3/mmc", "share_of_atoms": 0.075, "formation_energy_eV_per_atom": -0.607, "structure_is_from": "the Materials Project"}], "energy_above_that_mixture_meV_per_atom": 64}, "structure": {"cell": {"a": 4.044, "c": 3.966}, "sites": [["Zr", "1a", 0, 0, 0], ["Cu", "1c", 0.5, 0.5, 0], ["Al", "2e", 0, 0.5, 0.5]], "relaxed_in": "r²SCAN", "before_relaxation": {"source": "a calculated one from the Alexandria database", "space_group": "P4/mmm", "cell": {"a": 4.068, "c": 3.992}, "sites": [["Zr", "1a", 0, 0, 0], ["Cu", "1c", 0.5, 0.5, 0], ["Al", "2e", 0, 0.5, 0.5]]}}, "notes_on_the_results": {"notes": ["The crystal lies 77 meV per atom above another structure of this formula, one from Alexandria in space group R-3m. That structure has a formation energy of −0.521 eV per atom and 16.0 Å³ per atom, and is listed with 12 atoms in its primitive cell. On its own mesh of k-points, that structure's gap is zero in r²SCAN.", "No lower state came from starting with parallel or opposed spins."]}, "run_times": {"relaxation_and_ground_state": ["The learned potential PET-MAD, first guess at the structure, which DFT may not use (4 atoms): 17 s on 4 vCPUs (AMD EPYC).", "r²SCAN single point, 13 runs: from 5 s (4 atoms, 500 k-points, light settings) to 16 s (8 atoms, 294 k-points, spin-polarised, light settings) on 4 vCPUs (Intel Xeon), summing to 1.9 min.", "r²SCAN relaxation (4 atoms, 588 k-points, 5 steps): 13 s on 4 vCPUs (Intel Xeon).", "r²SCAN relaxation (4 atoms, 3,168 k-points, 5 steps): 11 s on 16 vCPUs (Intel Xeon).", "r²SCAN single point with band energies (4 atoms, 686 k-points, bands at 307 k-points): 12 s on 4 vCPUs (Intel Xeon).", "Together these used 14 vCPU-minutes."]}}